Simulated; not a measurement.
{"property": "adsorption energy", "adsorbate": "Pt(MeCp)Me3", "adsorbate_name": "trimethyl(methylcyclopentadienyl)platinum", "adsorbate_formula": "C9H16Pt", "surface": "bare cubic TaN(100), distorted", "definition": "The energy of the slab with one adsorbate, less those of the relaxed clean slab and the free adsorbate, so that a negative one means binding. It has no zero-point, thermal or spin–orbit term.", "method": "Plane-wave PAW DFT, with a dipole correction and Gaussian smearing of 0.2 eV, extrapolated to none. r²SCAN+rVV10 relaxed the slabs at a cutoff of 570 eV with a Γ-centred 3×3 mesh. rev-vdW-DF2 and vdW-DF2 each relaxed the lowest structure and its references again, with no search of its own (so a looser form may be lower in it) and with the slab scaled to its own lattice, at 510 eV (570 for vdW-DF2). The free adsorbate is in a box, at Γ with 0.01 eV of smearing, relaxed from a conformer that the learned potential OrbMol chose. The DFT code's cutoffs are the middle of a smooth edge, and its single points have its search for lower electronic states. The slab's runs have no spin.", "slab": "The slab was cut from the bulk crystal, with 3 atomic layers. The lowest is held at the bulk's places. The best arrangements from annealing with the learned potential PET-MAD-S were at most 0.01 eV lower in DFT. Its cell has 48 Ta and 48 N, and one adsorbate on one side, which is 0.65 per nm².", "search": "The learned potential PET-MAD with D3 and another learned potential proposed poses from 240 starts and 48 further moves. DFT took a few steps in 14 trials, and went on to relax 4. The search was for the whole molecule, and didn't look for its reactions, whose products may lie much lower. A further search with PET-MAD, from 80 more starts, let the molecule's ligands slip on its metal, and DFT's trials include its best whole poses. Starts were put in contact, so a barrier may lie between the gas and a structure here.", "known_errors": "Against 5 measured energies of small molecules on RuO₂, IrO₂ and TiN, r²SCAN+rVV10 failed our check. It missed them by 0.47 eV on average (41% of their mean), mostly binding too strongly. The other methods' errors in the energies were 31% in rev-vdW-DF2, 17% in vdW-DF2 and 36% in RPBE. None of those adsorbates had Pt. Against the RPA on its own structures, on Cu, Ru, Mo and TiN, r²SCAN+rVV10 bound molecules more strongly by 0.42 eV on average (44%, in 38 cases), and atoms and radicals by 0.45 eV (12%, in 17). rev-vdW-DF2 did so by 21% and 13%. In 70 random cases, two searches that were at least as thorough as this one differed by over 0.05 eV in five (by up to 1.2 eV, or about 50%), and in a sixth only one of them found a minimum with the molecule whole. So a lower structure is missed in a few per cent or more. In 25 cases, 1.3 to 2 times the area moved the energy by 0.02 eV on average (1%), and 0.19 at most. On ten metallic faces two more held layers moved CO's and O's energies by 0.06 eV on average (2%), and by 0.13 at most. ", "notes": ["A ligand has slipped or loosened, so that 4 of the molecule's 8 Pt–C bonds are still near a normal length.", "Real cubic TaN has vacancies. This perfect, thin slab distorts, which lifts one top N in four and lowers the energy by about 0.17 eV for each top Ta. That pattern is this cell's, not a measured one, and an adsorbate can change it.", "The energies here count from a higher, metastable form."], "doubts": ["Some of these results are doubtful; see the notes after them."], "adsorption_energy_eV": {"r²SCAN+rVV10": -3.09, "rev-vdW-DF2": -2.58, "vdW-DF2": -2.22}, "agreement": "The 3 functionals agree on the sign. They span 0.87 eV, or 28% of r²SCAN+rVV10's value.", "in_r²SCAN+rVV10": {"geometry": {"about": "A bond here is a distance within 0.4 Å of the sum of two covalent radii, or 0.3 Å with H.", "binding": "Its Pt is bonded to 1 Ta of the surface; 2 of its C are each bonded to 1 Ta of the surface; 1 of its H is bonded to 1 Ta of the surface. Within the adsorbate 3 Pt–C bonds opened.", "bonds_to_the_surface": {"adsorbate Pt (which had bonds to 8 C) to surface Ta (which had 5 N among its neighbours)": {"ang": [2.65], "bond_index_ICOBI": [0.58]}, "adsorbate C (which had bonds to 2 C, 1 H and 1 Pt) to surface Ta (which had 5 N among its neighbours)": {"ang": [2.32], "bond_index_ICOBI": [0.5]}, "adsorbate H (which had bonds to 1 C) to surface Ta (which had 5 N among its neighbours)": {"ang": [2.26], "bond_index_ICOBI": [0.06]}, "adsorbate C (which had bonds to 3 H and 1 Pt) to surface Ta (which had 5 N among its neighbours)": {"ang": [2.77], "bond_index_ICOBI": [0.12]}}, "height_of_its_lowest_C_over_the_outermost_N_ang": 1.81, "its_most_changed_bonds_free_and_adsorbed_ang": {"Pt–C": [[2.327, 3.919], [2.325, 3.527], [2.349, 3.387], [2.328, 2.536]], "C–C": [[1.428, 1.369], [1.413, 1.456], [1.434, 1.396], [1.431, 1.463]], "C–H": [[1.091, 1.117], [1.091, 1.113], [1.079, 1.096], [1.092, 1.102]]}, "largest_move_in_the_slab_but_for_H_ang": {"N": 0.33}, "shortest_distance_to_its_periodic_images_ang": 5.56}, "parts_of_the_energy_eV": {"straining_the_slab": 0.8, "straining_the_adsorbate": 4.14, "between_its_periodic_images_without_the_slab": -0.01, "joining_the_two_in_those_shapes": -8.02}, "rVV10's_term_within_the_whole_eV": -1.01, "bader_charges_e": {"net_on_the_adsorbate's_atoms": -1.15, "at_its_closest_bonds_before_and_after": {"adsorbate Pt (which had bonds to 8 C)": [0.55, 0.23], "adsorbate C (which had bonds to 2 C, 1 H and 1 Pt)": [-0.09, -0.3], "adsorbate H (which had bonds to 1 C)": [-0.02, -0.09], "adsorbate C (which had bonds to 3 H and 1 Pt)": [-0.07, -0.23]}}, "dipole_of_the_free_adsorbate_debye": 1.8, "work_function_clean_and_covered_eV": [3.35, 3.31], "d_band_centre_of_the_clean_site_from_the_fermi_level_eV": {"Ta": 0.54}, "other_relaxed_structures": [{"binding": "Its Pt is bonded to 1 Ta of the surface; 1 of its C is bonded to 1 Ta of the surface; 1 of its H is bonded to 1 Ta of the surface. Within the adsorbate 3 Pt–C bonds opened.", "closest_bonds": ["adsorbate Pt (which had bonds to 8 C) to surface Ta (which had 5 N among its neighbours), 2.68 Å", "adsorbate C (which had bonds to 2 C, 1 H and 1 Pt) to surface Ta (which had 5 N among its neighbours), 2.32 Å"], "energy_from_the_same_zero_eV": -3.0}, {"binding": "It is split into C3H9Pt (bonded to the surface's N and Ta) and C6H7 (bonded to the surface's Ta). Within the adsorbate 5 Pt–C bonds opened.", "energy_from_the_same_zero_eV": -2.81}], "structure": {"about": "In Å, from the slab's nearest atom, with z along the outward normal.", "cell_ang": [[12.409, 0.0, 0.0], [0.0, 12.409, 0.0], [0.0, 0.0, 26.0]], "adsorbate": ["Pt 2.95 -0.16 2.76", "C 1.49 3.48 2.80", "C 1.20 2.56 3.77", "C -0.09 2.42 4.50", "C 2.41 1.80 4.02", "C 3.43 2.29 3.20", "C 2.88 3.34 2.35", "H 0.81 4.26 2.48", "H 0.07 2.35 5.57", "H -0.65 1.53 4.20", "H -0.73 3.28 4.30", "H 2.55 1.17 4.90", "H 4.48 2.13 3.33", "H 3.48 4.26 2.37", "C 2.98 -2.19 2.68", "H 3.90 -2.60 2.24", "H 2.07 -2.63 2.24", "H 3.01 -2.54 3.73", "C 5.05 -0.24 3.06", "H 5.32 0.11 4.07", "H 5.62 0.43 2.38", "H 5.45 -1.25 2.95", "C 0.84 -0.26 2.63", "H 0.50 -1.19 2.16", "H 0.34 -0.25 3.60", "H 0.41 0.64 2.13"], "nearest_atoms_of_the_slab": ["Ta 0.00 0.00 0.00", "Ta 3.16 3.15 0.06", "Ta 3.30 -3.15 -0.02", "N 4.82 -1.57 0.22", "Ta 6.19 0.11 -0.02", "N 1.64 -1.58 -0.01", "N 4.78 4.69 0.26", "N 4.67 1.61 0.34", "N 1.60 1.57 0.06", "N 1.62 4.73 0.08", "N -1.43 -1.58 0.46", "Ta 3.29 -0.01 0.13", "N 4.74 -4.65 0.69", "N -1.53 1.57 0.33", "Ta -0.05 3.18 0.00", "N -1.47 4.67 0.67", "N 1.59 -4.65 0.12", "Ta -0.02 -3.12 -0.07", "Ta 3.30 6.34 -0.03", "Ta -0.05 6.14 -0.04", "Ta 6.17 -3.23 -0.03", "N 7.85 1.57 0.12", "Ta 6.21 3.03 -0.05", "N 7.85 -1.55 0.10"]}}, "as_the_other_functionals_relaxed_it": {"rev-vdW-DF2": {"lattice_longer_by_percent": 0.4, "binding": "Its Pt is bonded to 1 Ta of the surface; 3 of its C are each bonded to 1 Ta of the surface; 2 of its H are each bonded to 1 Ta of the surface. Within the adsorbate 3 Pt–C bonds opened.", "bond_from_its_Pt_to_Ta_ang": 2.68}, "vdW-DF2": {"lattice_longer_by_percent": 2.9, "binding": "Its Pt is bonded to 1 Ta of the surface; 1 of its C is bonded to 1 Ta of the surface. Within the adsorbate 3 Pt–C bonds opened.", "bond_from_its_Pt_to_Ta_ang": 2.71, "note": "Relaxed again without the adsorbate, its slab ended 0.05 eV below its first form in this functional, and its energies count from that lower one."}}, "orbital_levels_from_the_vacuum_eV": {"about": "An empty level within 1.2 eV of the vacuum is left out.", "r²SCAN+rVV10": {"free_adsorbate": {"highest_filled": -5.28}}}, "notes_on_the_results": {"doubts": ["It counts as whole, but has 3 Pt–C bonds stretched by over 18%, and so has gone part of the way to a reaction."]}, "runs_below": "They are those on the slab with its adsorbate, and any that ran out of memory. The references' had like inputs, and are left out with their warnings. The first steps were stopped after six on purpose, which the DFT code can call a failure.", "run_times": ["run in the DFT code that needed more memory, 16 runs: 126 to 1,248 s each on 8 vCPUs (AMD EPYC, Intel Xeon).", "relaxations with a learned potential, and not DFT (122 atoms): 35 s on one shared H100.", "search for poses with the learned potential PET-MAD-S 1.6.0 and D3, 2 runs (122 atoms): 1,139 to 1,285 s each on 16 vCPUs (AMD EPYC, Intel Xeon).", "r²SCAN+rVV10 first steps from several poses in the DFT code, 4 runs (122 atoms): 1,838 to 3,585 s each on 16 vCPUs (AMD EPYC).", "r²SCAN+rVV10 relaxation, 5 runs (122 atoms): 1,296 to 2,873 s each on 16 vCPUs (AMD EPYC, Intel Xeon).", "r²SCAN+rVV10 single point, 3 runs (122 atoms): 688 to 1,359 s each on 16 vCPUs (AMD EPYC).", "rev-vdW-DF2 relaxation (122 atoms): 1,588 s on 16 vCPUs (AMD EPYC).", "rev-vdW-DF2 single point (122 atoms): 191 s on 16 vCPUs (AMD EPYC).", "vdW-DF2 relaxation (122 atoms): 1,485 s on 16 vCPUs (AMD EPYC).", "vdW-DF2 single point (122 atoms): 263 s on 16 vCPUs (AMD EPYC)."]}